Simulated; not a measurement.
{"formula": "CaZn13", "space_group": "Fm-3c", "property": "phonon spectrum", "method": {"name": "harmonic phonons by finite displacements in r²SCAN", "program": "The DFT code for the forces and phonopy 4.13 for the interpolation, with our own scripts for the force constants and sums", "known_error": "In our tests on crystals that r²SCAN makes metals without moments, the entropy at 298 K was typically 2% from the measured one and at worst 13% too low (13 crystals), the highest optical frequency at Γ, without any longitudinal shift, typically 4% and at worst 14% (14), and the zone's boundary wasn't tested."}, "notes": ["The force constants are from frozen waves at 3 distinct wavevectors, on a superlattice that is at least 17 Å across.", "The electrons are smeared by 0.15 eV, which weakens any anomaly that comes from the Fermi surface.", "The sums over the modes are given whether or not the crystal survives to each temperature, and leave out anharmonicity, thermal expansion and the electrons' part.", "The k-points can move a metal's low modes far: in our tests a denser mesh raised one by half in one metal, and made a large imaginary one real in another.", "An instability that the Fermi surface causes between the calculated wavevectors could be missed, as could a weak one to a uniform strain.", "The Debye temperature is that of a Debye spectrum with the same mean frequency, and can lie far from the usual one, which rests on the sound waves.", "The dispersion's lines are in the reciprocal axes of the conventional cell, and run from Γ up to the wave that doubles the primitive cell. A point with * is interpolated, which is least sure for the lowest branches, and can make a real mode imaginary."], "values": {"has_imaginary_modes": false, "highest_frequency_cm-1": 238, "optical_frequencies_at_gamma_cm-1": [74, 74, 74, 80, 80, 87, 87, 87, 93, 93, 93, 93, 93, 99, 99, 99, 99, 99, 100, 100, 100, 101, 109, 109, 109, 112, 112, 112, 115, 115, 115, 117, 117, 119, 128, 128, 128, 128, 128, 128, 130, 130, 130, 131, 131, 131, 141, 141, 141, 159, 162, 166, 166, 166, 186, 186, 186, 187, 187, 187, 187, 187, 188, 188, 188, 199, 199, 199, 201, 207, 216, 216, 216, 228, 228, 228, 233, 233, 233, 235, 235], "frequencies_at_zone_boundary_cm-1": {"X": [47, 47, 60, 66, 74, 74, 80, 83, 83, 87, 89, 89, 91, 92, 94, 96, 96, 97, 99, 100, 101, 101, 102, 104, 106, 106, 112, 115, 115, 115, 117, 122, 122, 122, 122, 122, 123, 124, 125, 125, 127, 132, 133, 135, 135, 137, 139, 141, 143, 143, 147, 150, 150, 154, 155, 155, 157, 163, 168, 168, 178, 184, 188, 188, 189, 189, 198, 198, 198, 198, 200, 216, 217, 218, 218, 218, 225, 227, 227, 231, 232, 233, 237, 237], "L": [57, 57, 57, 57, 73, 73, 81, 81, 83, 83, 83, 83, 91, 91, 91, 91, 96, 96, 96, 96, 105, 105, 108, 108, 111, 111, 111, 111, 113, 113, 116, 116, 116, 116, 119, 119, 123, 123, 123, 123, 128, 128, 128, 128, 140, 140, 142, 142, 142, 142, 142, 142, 154, 154, 157, 157, 173, 173, 173, 173, 185, 185, 185, 185, 189, 189, 197, 197, 197, 197, 204, 204, 215, 215, 222, 222, 222, 222, 232, 232, 235, 235, 235, 235]}, "dispersion_cm-1": {"(ζ, 0, 0)": {"ζ = 0": [0, 0, 0, 74, 74, 74, 80, 80, 87, 87, 87, 93, 93, 93, 93, 93, 99, 99, 99, 99, 99, 100, 100, 100, 101, 109, 109, 109, 112, 112, 112, 115, 115, 115, 117, 117, 119, 128, 128, 128, 128, 128, 128, 130, 130, 130, 131, 131, 131, 141, 141, 141, 159, 162, 166, 166, 166, 186, 186, 186, 187, 187, 187, 187, 187, 187, 187, 187, 199, 199, 199, 201, 207, 216, 216, 216, 228, 228, 228, 233, 233, 233, 235, 235], "ζ = 1/2*": [32, 32, 66, 69, 70, 77, 77, 80, 83, 83, 87, 87, 88, 88, 92, 94, 96, 96, 98, 100, 100, 100, 100, 101, 101, 112, 112, 113, 116, 116, 118, 118, 118, 119, 119, 120, 120, 124, 126, 126, 128, 131, 131, 133, 133, 134, 135, 139, 139, 139, 142, 142, 148, 158, 164, 164, 166, 174, 174, 180, 181, 184, 188, 188, 188, 188, 192, 192, 196, 201, 201, 209, 216, 216, 219, 219, 224, 227, 227, 232, 233, 235, 235, 237], "ζ = 1": [47, 47, 60, 66, 74, 74, 80, 83, 83, 87, 89, 89, 91, 92, 94, 96, 96, 97, 99, 100, 101, 101, 102, 104, 106, 106, 112, 115, 115, 115, 117, 122, 122, 122, 122, 122, 123, 124, 125, 125, 127, 132, 133, 135, 135, 137, 139, 141, 143, 143, 147, 150, 150, 154, 155, 155, 157, 163, 168, 168, 178, 184, 188, 188, 189, 189, 198, 198, 198, 198, 200, 216, 217, 218, 218, 218, 225, 227, 227, 231, 232, 233, 237, 237]}, "(ζ, ζ, 0)": {"ζ = 0": [0, 0, 0, 74, 74, 74, 80, 80, 87, 87, 87, 93, 93, 93, 93, 93, 99, 99, 99, 99, 99, 100, 100, 100, 101, 109, 109, 109, 112, 112, 112, 115, 115, 115, 117, 117, 119, 128, 128, 128, 128, 128, 128, 130, 130, 130, 131, 131, 131, 141, 141, 141, 159, 162, 166, 166, 166, 186, 186, 186, 187, 187, 187, 187, 187, 187, 187, 187, 199, 199, 199, 201, 207, 216, 216, 216, 228, 228, 228, 233, 233, 233, 235, 235], "ζ = 1/2*": [43, 52, 66, 68, 70, 75, 76, 80, 83, 84, 84, 87, 90, 90, 92, 94, 95, 97, 97, 97, 98, 102, 104, 104, 110, 111, 114, 115, 116, 116, 116, 116, 118, 120, 120, 121, 122, 126, 126, 126, 126, 129, 129, 130, 133, 134, 138, 139, 143, 144, 147, 147, 148, 153, 158, 165, 165, 166, 167, 180, 183, 184, 187, 188, 191, 192, 193, 194, 194, 201, 203, 209, 211, 215, 218, 222, 226, 228, 229, 230, 232, 233, 236, 238], "ζ = 1": [47, 47, 60, 66, 74, 74, 80, 83, 83, 87, 89, 89, 91, 92, 94, 96, 96, 97, 99, 100, 101, 101, 102, 104, 106, 106, 112, 115, 115, 115, 117, 122, 122, 122, 122, 122, 123, 124, 125, 125, 127, 132, 133, 135, 135, 137, 139, 141, 143, 143, 147, 150, 150, 154, 155, 155, 157, 163, 168, 168, 178, 184, 188, 188, 189, 189, 198, 198, 198, 198, 200, 216, 217, 218, 218, 218, 225, 227, 227, 231, 232, 233, 237, 237]}, "(ζ, ζ, ζ)": {"ζ = 0": [0, 0, 0, 74, 74, 74, 80, 80, 87, 87, 87, 93, 93, 93, 93, 93, 99, 99, 99, 99, 99, 100, 100, 100, 101, 109, 109, 109, 112, 112, 112, 115, 115, 115, 117, 117, 119, 128, 128, 128, 128, 128, 128, 130, 130, 130, 131, 131, 131, 141, 141, 141, 159, 162, 166, 166, 166, 186, 186, 186, 187, 187, 187, 187, 187, 187, 187, 187, 199, 199, 199, 201, 207, 216, 216, 216, 228, 228, 228, 233, 233, 233, 235, 235], "ζ = 1/4*": [32, 32, 52, 71, 71, 78, 79, 82, 82, 85, 85, 85, 89, 89, 89, 93, 93, 95, 95, 99, 99, 102, 103, 103, 106, 113, 115, 115, 115, 115, 115, 116, 116, 120, 120, 120, 120, 122, 122, 126, 127, 127, 128, 130, 130, 132, 139, 139, 140, 140, 140, 142, 150, 158, 167, 167, 167, 171, 182, 182, 183, 183, 187, 187, 188, 188, 193, 193, 198, 199, 199, 208, 213, 215, 218, 218, 226, 226, 228, 233, 233, 234, 236, 236], "ζ = 1/2": [57, 57, 57, 57, 73, 73, 81, 81, 83, 83, 83, 83, 91, 91, 91, 91, 96, 96, 96, 96, 105, 105, 108, 108, 111, 111, 111, 111, 113, 113, 116, 116, 116, 116, 119, 119, 123, 123, 123, 123, 128, 128, 128, 128, 140, 140, 142, 142, 142, 142, 142, 142, 154, 154, 157, 157, 173, 173, 173, 173, 185, 185, 185, 185, 189, 189, 197, 197, 197, 197, 204, 204, 215, 215, 222, 222, 222, 222, 232, 232, 235, 235, 235, 235]}}, "density_of_states": {"bin_width_cm-1": 20, "percent_of_modes": [0, 1, 2, 6, 16, 16, 16, 9, 5, 12, 6, 10]}, "mean_frequency_cm-1": 142, "mean_frequency_by_element_cm-1": {"Ca": 121, "Zn": 143}, "debye_temperature_of_the_mean_frequency_K": 272, "widest_gap_cm-1": 0, "zero_point_energy_meV_per_atom": 26.3, "vibrational_free_energy_meV_per_atom": {"50 K": 26, "100 K": 21, "200 K": 0, "298 K": -33, "600 K": -178, "1000 K": -429}, "vibrational_entropy_J_per_K_mol_atoms": {"50 K": 3.9, "100 K": 13.1, "200 K": 27.4, "298 K": 36.7, "600 K": 53.8, "1000 K": 66.4}, "isochoric_heat_capacity_J_per_K_mol_atoms": {"50 K": 8.7, "100 K": 17.7, "200 K": 22.7, "298 K": 23.9, "600 K": 24.7, "1000 K": 24.8}, "isochoric_specific_heat_at_298_K_J_per_g_K": 0.376, "mean_on_site_force_constant_N_per_m": {"Ca": 35, "Zn": 90}, "rms_displacement_along_one_axis_at_298_K_Å": {"Ca": 0.118, "Zn": 0.096}, "rms_displacement_along_one_axis_at_0_K_Å": {"Ca": 0.06, "Zn": 0.046}}, "structure": {"cell": {"a": 12.027}, "sites": [["Ca", "8a", 0.25, 0.25, 0.25], ["Zn", "8b", 0, 0, 0], ["Zn", "96i", 0, 0.1201, 0.1796]], "relaxed_in": "r²SCAN", "starting_structure": "a calculated one from the Materials Project"}, "ground_state": {"method": "r²SCAN", "program": "dft", "energy_above_hull_meV_per_atom": 4, "magnetic_order": "none"}, "notes_on_the_results": {"notes": ["The zone's boundary is listed only where a wave doubles the cell. The softest mode there has 100% of its kinetic energy on Zn, and moves the atoms mostly across the wavevector. Zn moves furthest.", "The spectrum has no gap wider than 6 cm⁻¹."]}, "run_times": {"this_property": ["r²SCAN single point, 21 runs: from 15 s (28 atoms, 6×6×6 k-mesh) to 3.5 min (56 atoms, 108 k-points) on 16 vCPUs (AMD EPYC), summing to 52 min.", "phonopy, phonon spectrum and thermal properties from given force constants (28 atoms): 3 s on 4 vCPUs (AMD EPYC).", "phonopy, phonon density of states from given force constants (28 atoms): 2 s on 4 vCPUs (AMD EPYC).", "phonopy, phonon dispersion from given force constants (28 atoms): 2 s on 4 vCPUs (AMD EPYC).", "Together these used 14 vCPU-hours."]}}